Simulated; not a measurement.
{"formula": "TiSe5", "space_group": "Cmcm", "property": "shifts of the vibrations at Γ with pressure", "method": {"name": "harmonic modes at Γ, from force constants by displacements in r²SCAN+rVV10, in cells with 2% less and more volume, with the shape and atoms relaxed", "program": "The DFT code, with our own scripts for the modes and their slopes", "known_error": "In our only test on a metal, Sb, the slope was nearly twice the measured one, while in 14 insulators without moments, half of 62 measured slopes, all under 10 cm⁻¹ per GPa, were met within 0.4."}, "notes": ["A Grüneisen parameter is −d ln ν/d ln V, and a slope is that times the frequency over the bulk modulus, both at zero pressure and 0 K.", "Under 50 cm⁻¹ neither a Grüneisen parameter nor a slope counts as a value, since a small error in the forces can change them much.", "In our tests, two codes' Grüneisen parameters differed by up to 0.15 for lines above 170 cm⁻¹, and mostly by up to 0.4 for those from 90 to 150, and none under 90 was compared. For a line near 90 cm⁻¹ that pressure softens fast, they were −5.9 and −4.4.", "In our tests on 20 non-magnetic metals in r²SCAN, 1.5 times the k-points along each axis changed the highest line's Grüneisen parameter by 3% or less in 18, and by 10 and 14% in the other two.", "The k-points can move a metal's low modes far: in our tests a denser mesh raised one by half in one metal, and made a large imaginary one real in another."], "caution": "Some of these results are doubtful; see the notes after them.", "values": {"highest_mode_slope_cm-1_per_GPa": 3.1, "highest_mode_gruneisen_parameter": 0.23, "least_gruneisen_parameter_of_modes_from_50_cm-1": -0.04, "modes": [{"frequency_cm-1": 29, "symmetry": "B1u", "allowed_in": "infrared", "gruneisen_parameter": null, "slope_cm-1_per_GPa": null, "kinetic_energy_and_motion": "Se 100%"}, {"frequency_cm-1": 53, "symmetry": "Ag", "allowed_in": "Raman", "gruneisen_parameter": 1.3, "slope_cm-1_per_GPa": 2.6, "kinetic_energy_and_motion": "Se 86%"}, {"frequency_cm-1": 55, "symmetry": "B1g", "allowed_in": "Raman", "gruneisen_parameter": 0.3, "slope_cm-1_per_GPa": 0.6, "kinetic_energy_and_motion": "Se 86%"}, {"frequency_cm-1": 61, "symmetry": "Au", "allowed_in": "neither Raman nor infrared", "gruneisen_parameter": 0.4, "slope_cm-1_per_GPa": 0.9, "kinetic_energy_and_motion": "Se 100%"}, {"frequency_cm-1": 64, "symmetry": "B3g", "allowed_in": "Raman", "gruneisen_parameter": 1.3, "slope_cm-1_per_GPa": 3.2, "kinetic_energy_and_motion": "Se 96%"}, {"frequency_cm-1": 70, "symmetry": "B3u", "allowed_in": "infrared", "gruneisen_parameter": 0.2, "slope_cm-1_per_GPa": 0.6, "kinetic_energy_and_motion": "Se 97%"}, {"frequency_cm-1": 72, "symmetry": "B1u", "allowed_in": "infrared", "gruneisen_parameter": 1.5, "slope_cm-1_per_GPa": 4.2, "kinetic_energy_and_motion": "Se 99%"}, {"frequency_cm-1": 82, "symmetry": "B2g", "allowed_in": "Raman", "gruneisen_parameter": 0.3, "slope_cm-1_per_GPa": 1.0, "kinetic_energy_and_motion": "Se 100%"}, {"frequency_cm-1": 94, "symmetry": "Au", "allowed_in": "neither Raman nor infrared", "gruneisen_parameter": 1.0, "slope_cm-1_per_GPa": 3.5, "kinetic_energy_and_motion": "Se 100%"}, {"frequency_cm-1": 102, "symmetry": "B2u", "allowed_in": "infrared", "gruneisen_parameter": 1.0, "slope_cm-1_per_GPa": 4.0, "kinetic_energy_and_motion": "Se 95%"}, {"frequency_cm-1": 107, "symmetry": "B2g", "allowed_in": "Raman", "gruneisen_parameter": 0.3, "slope_cm-1_per_GPa": 1.2, "kinetic_energy_and_motion": "Se 100%; stretches Se–Se"}, {"frequency_cm-1": 111, "symmetry": "B3g", "allowed_in": "Raman", "gruneisen_parameter": 1.0, "slope_cm-1_per_GPa": 4.2, "kinetic_energy_and_motion": "Se 91%"}, {"frequency_cm-1": 112, "symmetry": "B3u", "allowed_in": "infrared", "gruneisen_parameter": 1.1, "slope_cm-1_per_GPa": 4.5, "kinetic_energy_and_motion": "Se 99%"}, {"frequency_cm-1": 112, "symmetry": "B1u", "allowed_in": "infrared", "gruneisen_parameter": 1.1, "slope_cm-1_per_GPa": 4.8, "kinetic_energy_and_motion": "Se 97%"}, {"frequency_cm-1": 132, "symmetry": "B1g", "allowed_in": "Raman", "gruneisen_parameter": 0.7, "slope_cm-1_per_GPa": 3.3, "kinetic_energy_and_motion": "Se 100%"}, {"frequency_cm-1": 136, "symmetry": "B3g", "allowed_in": "Raman", "gruneisen_parameter": 0.5, "slope_cm-1_per_GPa": 2.5, "kinetic_energy_and_motion": "Se 98%"}, {"frequency_cm-1": 138, "symmetry": "B2u", "allowed_in": "infrared", "gruneisen_parameter": 1.0, "slope_cm-1_per_GPa": 5.0, "kinetic_energy_and_motion": "Se 100%"}, {"frequency_cm-1": 143, "symmetry": "B1u", "allowed_in": "infrared", "gruneisen_parameter": 0.8, "slope_cm-1_per_GPa": 4.4, "kinetic_energy_and_motion": "Se 99%"}, {"frequency_cm-1": 168, "symmetry": "Ag", "allowed_in": "Raman", "gruneisen_parameter": 0.7, "slope_cm-1_per_GPa": 4.4, "kinetic_energy_and_motion": "Se 99%"}, {"frequency_cm-1": 169, "symmetry": "B2u", "allowed_in": "infrared", "gruneisen_parameter": 0.7, "slope_cm-1_per_GPa": 4.3, "kinetic_energy_and_motion": "Se 99%"}, {"frequency_cm-1": 169, "symmetry": "B1g", "allowed_in": "Raman", "gruneisen_parameter": 0.6, "slope_cm-1_per_GPa": 4.0, "kinetic_energy_and_motion": "Se 100%; stretches Se–Se"}, {"frequency_cm-1": 174, "symmetry": "Ag", "allowed_in": "Raman", "gruneisen_parameter": 0.41, "slope_cm-1_per_GPa": 2.7, "kinetic_energy_and_motion": "Se 98%"}, {"frequency_cm-1": 176, "symmetry": "B3g", "allowed_in": "Raman", "gruneisen_parameter": 0.24, "slope_cm-1_per_GPa": 1.6, "kinetic_energy_and_motion": "Se 99%"}, {"frequency_cm-1": 217, "symmetry": "Ag", "allowed_in": "Raman", "gruneisen_parameter": 0.41, "slope_cm-1_per_GPa": 3.4, "kinetic_energy_and_motion": "Se 97%; stretches Se–Se"}, {"frequency_cm-1": 236, "symmetry": "B3g", "allowed_in": "Raman", "gruneisen_parameter": 0.55, "slope_cm-1_per_GPa": 4.9, "kinetic_energy_and_motion": "Se 100%; stretches Se–Se"}, {"frequency_cm-1": 251, "symmetry": "B1g", "allowed_in": "Raman", "gruneisen_parameter": 0.63, "slope_cm-1_per_GPa": 6.1, "kinetic_energy_and_motion": "Ti 86%"}, {"frequency_cm-1": 251, "symmetry": "B3u", "allowed_in": "infrared", "gruneisen_parameter": 0.63, "slope_cm-1_per_GPa": 6.0, "kinetic_energy_and_motion": "Ti 85%"}, {"frequency_cm-1": 283, "symmetry": "B2u", "allowed_in": "infrared", "gruneisen_parameter": 0.06, "slope_cm-1_per_GPa": 0.6, "kinetic_energy_and_motion": "Se 65%, Ti 35%; stretches Se–Se"}, {"frequency_cm-1": 286, "symmetry": "Ag", "allowed_in": "Raman", "gruneisen_parameter": -0.04, "slope_cm-1_per_GPa": -0.4, "kinetic_energy_and_motion": "Se 75%, Ti 25%; stretches Se–Se"}, {"frequency_cm-1": 296, "symmetry": "B3g", "allowed_in": "Raman", "gruneisen_parameter": 0.58, "slope_cm-1_per_GPa": 6.5, "kinetic_energy_and_motion": "Ti 83%, Se 17%"}, {"frequency_cm-1": 304, "symmetry": "B1u", "allowed_in": "infrared", "gruneisen_parameter": 0.59, "slope_cm-1_per_GPa": 6.9, "kinetic_energy_and_motion": "Ti 84%, Se 16%"}, {"frequency_cm-1": 341, "symmetry": "B2u", "allowed_in": "infrared", "gruneisen_parameter": 0.2, "slope_cm-1_per_GPa": 2.6, "kinetic_energy_and_motion": "Se 52%, Ti 48%"}, {"frequency_cm-1": 346, "symmetry": "Ag", "allowed_in": "Raman", "gruneisen_parameter": 0.23, "slope_cm-1_per_GPa": 3.1, "kinetic_energy_and_motion": "Ti 55%, Se 45%"}], "bulk_modulus_GPa": 26, "percent_change_of_axes_for_1_percent_of_volume": {"a": 0.11, "b": 0.69, "c": 0.2}}, "structure": {"cell": {"a": 3.565, "b": 13.451, "c": 12.183}, "sites": [["Ti", "4c", 0, 0.1819, 0.25], ["Se", "4c", 0, 0.8249, 0.25], ["Se", "8f", 0, 0.284, 0.0634], ["Se", "8f", 0, 0.4314, 0.6543]], "relaxed_in": "r²SCAN+rVV10", "starting_structure": "a calculated one, made by putting other elements into a structure from the Materials Project or the Crystallography Open Database and relaxing it with the learned potential PET-OMat"}, "ground_state": {"method": "r²SCAN+rVV10", "program": "dft", "energy_above_hull_meV_per_atom": 4, "magnetic_order": "none"}, "notes_on_the_results": {"notes": ["If it's really a metal, free electrons largely hide the infrared lines.", "In its harmonic spectrum, by frozen waves, a mode at Γ or on the zone's boundary is too soft, beside the calculation's noise, to be sure of its frequency or that it's real.", "The remaining notes are on the crystal's structure and ground state.", "The ground state's bands, in r²SCAN+rVV10, touch or overlap only slightly, and that functional can close a real gap."]}, "run_times": {"this_property": ["r²SCAN+rVV10 relaxation in a fixed cell, 6 runs (12 atoms, 225 k-points): from 16 s (3 steps) to 37 s (5 steps) on 16 vCPUs, summing to 2.5 min.", "r²SCAN+rVV10 finite-difference Γ-point phonons with their ground state, 3 runs (12 atoms, 324 k-points): 9.5 to 13 min each on 16 vCPUs (AMD EPYC), summing to 33 min.", "Together these used 9.5 vCPU-hours."]}}